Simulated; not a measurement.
{"formula": "Ba2DySbO6", "space_group": "Fm-3m", "property": "large polarons", "method": {"name": "r²SCAN, by Fröhlich's model and Feynman's solution of it, from the band masses, the Born charges and the vibrations at Γ", "program": "our DFT code", "known_error": "In our tests on six simple semiconductors and halides, the electrons' coupling lay within 20% of the value that follows from measurements in five (listed by Devreese, arXiv:cond-mat/0004497) and was half of it in CuCl (whose measured phonon we took from memory), and holes, edges of d or f bands and compounds of Pb, Bi or Po weren't tested; none of those tests used our PAW files with 4f in the core."}, "notes": ["Spin–orbit coupling is left out. Where an edge is made of the levels of Sb, other than s levels, it can change that carrier's mass severalfold, and the other values change with the mass.", "With 4f held in the core, the band edges are those of the other electrons, and the real crystal may have a 4f level between them.", "Masses are in electron masses, at the polar phonons' energy from each band edge, and α is the Fröhlich coupling. The model leaves out short-range forces, which can trap a carrier whatever its α.", "The remaining notes are on the crystal's structure and ground state.", "Dy is calculated as trivalent, with its 4f electrons held in the core, so their moment and levels are left out. Its PAW file is pslibrary's, regenerated with an added f projector that was set by agreement with VASP.", "The gap in r²SCAN is usually too narrow, but the 4f levels that are left out, above all Pr's and Tb's, can really lie inside a wide gap, and make the real one narrower still.", "The ground state's values with spin–orbit coupling are our DFT code's without it, plus the changes that VASP finds in r²SCAN, since our DFT code can't add it with our PAW files that hold 4f electrons in the core."], "caution": "Some of these results are doubtful; see the notes after them.", "structure": {"cell": {"a": 8.434}, "sites": [["Ba", "8c", 0.25, 0.25, 0.25], ["Dy", "4a", 0, 0, 0], ["Sb", "4b", 0.5, 0.5, 0.5], ["O", "24e", 0.2639, 0, 0]], "relaxed_in": "r²SCAN", "starting_structure": "a measured one from the Crystallography Open Database"}, "values": {"electron_frohlich_coupling": 2.11, "electron_polaron_binding_meV": 119, "electron_polaron_mass_m_e": 0.6, "hole_frohlich_coupling": 4.8, "hole_polaron_binding_meV": 283, "hole_polaron_mass_m_e": 8.5, "mean_longitudinal_polar_phonon_meV": 55}, "ground_state": {"method": "r²SCAN", "program": "our DFT code", "energy_above_hull_meV_per_atom": 0, "magnetic_order_without_4f_moments": "none"}, "notes_on_the_results": {"notes": ["ε∞ is 3.97 and ε₀ is 21.8, and 1/ε∞ − 1/ε₀, as a mean over directions, is 0.206. The longitudinal polar modes that screen most lie between 30 and 88 meV.", "Electrons, at Γ: the conductivity mass is 0.40, and α uses ⟨√m⟩² = 0.40. Summed over the polar modes, α is 2.11, and with a mean phonon of 55 meV the length √(ħ/2mω) is 13.2 Å. The polaron is bound by 119 meV, and its mass is 0.60.", "Holes, at Γ: the conductivity mass is 2.0, and α uses ⟨√m⟩² = 2.1, over 3 bands. Summed over the polar modes, α is 4.80, and with a mean phonon of 55 meV the length √(ħ/2mω) is 5.8 Å. The polaron is bound by 283 meV, and its mass is 8.5. The bands' mixing, which is left out, would make the polaron heavier. By direction and band, the masses run from about 0.98 to 16 or more, so one mass stands for them only roughly. So heavy a carrier, with so short a length, may really be a small polaron, which this model doesn't describe.", "The lowest vibration at Γ, at 27 cm⁻¹, is too near zero to tell whether the crystal would distort."]}, "run_times": {"this_property": ["Our DFT code, r²SCAN DFPT Γ-point phonons, permittivity and Born charges with their ground state (10 atoms, 4×4×4 k-mesh, 4×4×4 k-mesh for the field's response in a reduced basis, 8×8×8 k-mesh for the sum of the electric susceptibility): 5.1 min on 4 vCPUs (Intel Xeon 6975P-C).", "Our DFT code, r²SCAN single point with band energies (10 atoms, 4×4×4 k-mesh, bands at 49 k-points): 16 s on 4 vCPUs (Intel Xeon).", "Together these used 21 vCPU-minutes."]}}